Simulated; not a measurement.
{"formula": "Li2MnNpS4", "space_group": "P2/m", "property": "electric field gradients and quadrupole couplings", "method": {"name": "r²SCAN", "program": "dft", "known_error": "In our tests on 74 crystals, none a known magnet or with a U, 83 quadrupole couplings lay typically 10% from the measured ones, but small ones can be far off, and in four salts with nearly degenerate d orbitals Fe's Mössbauer splittings were mostly 1.6 to 3 times too large."}, "notes": ["The gradients are for atoms at rest. Vzz is the tensor's principal value of largest size. A coupling is the size of eQVzz/h, for the isotope's tabulated quadrupole moment Q (Stone, IAEA, INDC(NDS)-0833, 2021). A site's number counts its element's sites in the structure's order.", "Spin–orbit coupling is left out, which can move the gradients at and beside Np. In our tests it moved some heavy elements' by next to nothing, and Bi's in Bi₂Se₃ by over half.", "The remaining notes are on the crystal's structure and ground state.", "A partly filled 5f shell has several states in r²SCAN, and a calculation can end in one that is up to 0.1 eV per atom above the lowest, with another gap and another ranking of the magnetic orders.", "The ground state's moments on neptunium are the spins alone, without the orbital moments that spin–orbit coupling brings. The real moments on neptunium, and their order, may be quite different, or they may vanish.", "r²SCAN puts the filled 5f levels of neptunium too high and the empty ones too low, so the real gap may be much wider than r²SCAN's.", "r²SCAN can choose the wrong magnetic order, or give one to a crystal that really has none."], "caution": "Some of these results are doubtful; see the notes after them.", "structure": {"cell": {"a": 6.446, "b": 3.859, "c": 6.498, "beta": 108.81}, "sites": [["Li", "1a", 0, 0, 0], ["Li", "1e", 0.5, 0.5, 0], ["Mn", "1f", 0, 0.5, 0.5], ["Np", "1g", 0.5, 0, 0.5], ["S", "2m", 0.238, 0, 0.7393], ["S", "2n", 0.2456, 0.5, 0.2489]], "relaxed_in": "r²SCAN", "starting_structure": "a calculated one from the Alexandria database"}, "values": {"sites": {"Li1": {"Vzz_1e21_V_per_m2": -0.046, "asymmetry": 0.55, "isotope": "7Li", "quadrupole_coupling_size_MHz": 0.045, "highest_NQR_line_MHz": 0.024}, "Li2": {"Vzz_1e21_V_per_m2": 0.009, "asymmetry": 0.51, "isotope": "7Li", "quadrupole_coupling_size_MHz": 0.0092, "highest_NQR_line_MHz": 0.0048}, "Mn": {"Vzz_1e21_V_per_m2": -0.67, "asymmetry": 0.93, "Vzz_axis": "along b", "isotope": "55Mn", "quadrupole_coupling_size_MHz": 5.36, "highest_NQR_line_MHz": 1.43}, "Np": {"Vzz_1e21_V_per_m2": null}, "S1": {"Vzz_1e21_V_per_m2": -2.37, "asymmetry": 0.73, "isotope": "33S", "quadrupole_coupling_size_MHz": 3.98, "highest_NQR_line_MHz": 2.16}, "S2": {"Vzz_1e21_V_per_m2": 1.92, "asymmetry": 0.13, "isotope": "33S", "quadrupole_coupling_size_MHz": 3.23, "highest_NQR_line_MHz": 1.62}}}, "ground_state": {"method": "r²SCAN", "program": "dft", "energy_above_hull_meV_per_atom": 12, "magnetic_order": "antiferromagnetic"}, "notes_on_the_results": {"notes": ["In 10²¹ V/m², Vzz comes out as −5.66 (asymmetry 0.79) at Np. That isn't given as a value, since the f shell may be partly filled, and this calculation can't be relied on for which of its orbitals are filled.", "By Löwdin's projections, Mn's d orbitals hold 5.32 electrons, and dxy + dx²−y² − (dxz + dyz)/2 − dz² is −0.01, with z along the axis of Vzz. These counts move charge from anions to cations, so they compare only between sites with like neighbours, and to about 0.03 electron. A positive imbalance makes Vzz more positive, but uneven p orbitals, which aren't counted, often outweigh it.", "The gradients are those of the magnetic state, whose order, uneven filling of the orbitals or slight distortion can give a site a gradient or an asymmetry that the structure's symmetry forbids. Where it makes a site's atoms differ, the largest is given. Vzz runs from +1.77 to +1.92 at S2. An NQR line leaves out the hyperfine field of that order, which would split it.", "Where the asymmetry is near 1, Vzz's sign and axis say little.", "The remaining notes are on the crystal's structure and ground state.", "In its magnetic order, a distortion shifts atoms by up to 0.01 Å, which is averaged out in the structure that is given."]}, "run_times": {"this_property": ["r²SCAN single point with electric field gradients (16 atoms, 140 k-points, spin-polarised): 74 s on 16 vCPUs (Intel Xeon).", "r²SCAN single point (16 atoms, 140 k-points, spin-polarised): 1.8 min on 16 vCPUs (Intel Xeon).", "Together these used 49 vCPU-minutes."]}}